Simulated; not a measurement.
{"formula": "Ga2S3", "space_group": "R-3m", "property": "infrared spectrum", "method": {"name": "r²SCAN+rVV10, from the harmonic vibrations at Γ and the Born charges, with the response to a field in r²SCAN", "program": "dft", "known_error": "In our tests of r²SCAN on 200 measured infrared and Raman lines of 41 crystals, half of the frequencies were within 1.6% and nine in ten within 7%, soft ones worst, but no intensity was compared with a measurement."}, "notes": ["By symmetry, the optical modes are 2A1g + 2Eg, seen in Raman spectra alone; and 2A2u + 2Eu, seen in infrared spectra alone.", "Only a few kinds of bond are examined in naming a mode's motion, so it may also stretch others.", "The lines are at their harmonic, transverse frequencies, and a negative one is imaginary. Stability away from Γ wasn't calculated. Intensities are areas, averaged over directions and for a mole of the formula as it's written. A relative one has the largest as 100, and is null where symmetry forbids the line. Brackets give the direction of the field that is absorbed. Only the main shares of the kinetic energy are given."], "caution": "Some of these results are doubtful; see the notes after them.", "values": {"infrared_active_lines": 4, "strongest_line_cm-1": null, "as_calculated_for_the_unstable_structure": {"strongest_line_cm-1": null, "its_intensity_km_per_mol": null, "total_intensity_km_per_mol": 2707, "highest_polar_longitudinal_frequency_cm-1": 351, "lines": [{"frequency_cm-1": -175, "symmetry": "Eu (⊥ c)", "relative_intensity": 100, "raman_active": false, "kinetic_energy": "S 87%", "motion": "stretches Ga–S"}, {"frequency_cm-1": 57, "symmetry": "Eg", "relative_intensity": null, "raman_active": true, "kinetic_energy": "Ga 73%, S 27%"}, {"frequency_cm-1": 151, "symmetry": "A1g", "relative_intensity": null, "raman_active": true, "kinetic_energy": "Ga 67%, S 33%"}, {"frequency_cm-1": 267, "symmetry": "A2u (∥ c)", "relative_intensity": 21, "raman_active": false, "kinetic_energy": "S 74%, Ga 26%", "motion": "stretches Ga–S"}, {"frequency_cm-1": 281, "symmetry": "Eu (⊥ c)", "relative_intensity": 91, "raman_active": false, "kinetic_energy": "S 72%, Ga 28%"}, {"frequency_cm-1": 291, "symmetry": "Eg", "relative_intensity": null, "raman_active": true, "kinetic_energy": "S 73%, Ga 27%", "motion": "stretches Ga–S"}, {"frequency_cm-1": 332, "symmetry": "A2u (∥ c)", "relative_intensity": 3, "raman_active": false, "kinetic_energy": "S 86%"}, {"frequency_cm-1": 347, "symmetry": "A1g", "relative_intensity": null, "raman_active": true, "kinetic_energy": "S 67%, Ga 33%"}]}}, "structure": {"cell": {"a": 3.527, "c": 26.258}, "sites": [["Ga", "6c", 0, 0, 0.3979], ["S", "3a", 0, 0, 0], ["S", "6c", 0, 0, 0.2256]], "relaxed_in": "r²SCAN+rVV10", "starting_structure": "a calculated one from the Materials Cloud three-dimensional crystals database, as copied in the data set Massive Atomic Diversity"}, "ground_state": {"method": "r²SCAN+rVV10", "program": "dft", "energy_above_hull_meV_per_atom": 144, "magnetic_order": "none"}, "notes_on_the_results": {"notes": ["The mode at 175i cm⁻¹ would give the strongest line if its frequency were real. The second strongest line, at 281 cm⁻¹, is 91% as strong as the strongest, so a small error could make them change places. No line or strength counts as a value, since the structure is unstable.", "The Born charges, as means over directions and each element's atoms, are 3.39 for Ga and −2.26 for S. A line's dipole needn't follow from the mean Born charges, since their principal values run from 2.00 to 4.09 for Ga and from −3.84 to −0.95 for S.", "An imaginary frequency means that in r²SCAN+rVV10 the crystal would distort along that vibration. Moving the atoms along the vibration at 175i cm⁻¹ would lower the space group to Cm or C2, or further, depending on how its components are combined.", "The remaining notes are on the crystal's structure and ground state.", "The crystal lies 144 meV per atom above another structure of this formula, a measured one (COD 8101056) in space group Cc.", "At its size, the gap in r²SCAN+rVV10 is typically 20 to 40% too narrow, by our tests, and can be under half the real one."]}, "run_times": {"this_property": ["r²SCAN+rVV10 finite-difference Γ-point phonons with their ground state (5 atoms, 338 k-points): 27 s on 4 vCPUs (AMD EPYC 9R45).", "r²SCAN DFPT permittivity and Born charges with their ground state (5 atoms, 338 k-points, further k-points of its own for the field's response): 69 s on 4 vCPUs (Intel Xeon 6975P-C).", "Together these used 6.4 vCPU-minutes."]}}